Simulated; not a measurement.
{"formula": "FeRu3Ir4", "space_group": "C2/m", "property": "electric field gradients and quadrupole couplings", "method": {"name": "r²SCAN", "program": "dft", "known_error": "These runs use the DFT code's usual PAW data, as the ground state did."}, "notes": ["The gradients are for atoms at rest. Vzz is the tensor's principal value of largest size. A coupling is the size of eQVzz/h, for the isotope's tabulated quadrupole moment Q (Stone, IAEA, INDC(NDS)-0833, 2021). A site's number counts its element's sites in the structure's order.", "Spin–orbit coupling is left out, which can move the gradients at and beside Ir. In our tests it moved some heavy elements' by next to nothing, and Bi's in Bi₂Se₃ by over half.", "The gradients are those of the magnetic state, whose order, uneven filling of the orbitals or slight distortion can give a site a gradient or an asymmetry that the structure's symmetry forbids. Where it makes a site's atoms differ, the largest is given. An NQR line leaves out the hyperfine field of that order, which would split it.", "The remaining notes are on the crystal's structure and ground state.", "r²SCAN puts the magnetic metals Cr, Fe and Co too low in energy beside many of their compounds, so one that has been made can seem unstable, most of all where that element is among its competing phases.", "r²SCAN can give a metal moments that are too large, or that the real one lacks, and can choose the wrong order."], "caution": "Some of these results are doubtful; see the notes after them.", "structure": {"cell": {"a": 17.651, "b": 2.694, "c": 4.644, "beta": 94.79}, "sites": [["Fe", "2a", 0, 0, 0], ["Ru", "2d", 0, 0.5, 0.5], ["Ru", "4i", 0.2483, 0, 0.7524], ["Ir", "4i", 0.1246, 0, 0.3777], ["Ir", "4i", 0.3751, 0, 0.1237]], "relaxed_in": "r²SCAN", "starting_structure": "a calculated one from the Alexandria database"}, "values": {"sites": {"Fe": {"Vzz_1e21_V_per_m2": -0.87, "asymmetry": 0.27}, "Ru1": {"Vzz_1e21_V_per_m2": 1.6, "asymmetry": 0.42, "isotope": "101Ru", "quadrupole_coupling_size_MHz": 17.8, "highest_NQR_line_MHz": 5.16}, "Ru2": {"Vzz_1e21_V_per_m2": -0.61, "asymmetry": 0.73, "isotope": "101Ru", "quadrupole_coupling_size_MHz": 6.77, "highest_NQR_line_MHz": 1.87}, "Ir1": {"Vzz_1e21_V_per_m2": -2.28, "asymmetry": 0.25, "Vzz_axis": "at 45° to its shortest bond (to Ru)", "isotope": "191Ir", "quadrupole_coupling_size_MHz": 44.9, "highest_NQR_line_MHz": 22.7}, "Ir2": {"Vzz_1e21_V_per_m2": 2.19, "asymmetry": 0.29, "Vzz_axis": "at 32° to its shortest bond (to Ru)", "isotope": "191Ir", "quadrupole_coupling_size_MHz": 43.1, "highest_NQR_line_MHz": 21.9}}}, "ground_state": {"method": "r²SCAN", "program": "dft", "energy_above_hull_meV_per_atom": 74, "magnetic_order": "antiferromagnetic"}, "notes_on_the_results": {"notes": ["At Ir1, a coarser mesh of k-points changes the gradient by 9%.", "At Ir2, a coarser mesh of k-points changes the gradient by 7%.", "By Löwdin's projections in the DFT code, Ir1's d orbitals hold 7.85 electrons, and dxy + dx²−y² − (dxz + dyz)/2 − dz² is +0.01, with z along the axis of Vzz; Ir2's d orbitals hold 7.88 electrons, and dxy + dx²−y² − (dxz + dyz)/2 − dz² is −0.08, with z along the axis of Vzz. These counts move charge from anions to cations, so they compare only between sites with like neighbours, and to about 0.03 electron. A positive imbalance makes Vzz more positive, but uneven p orbitals, which aren't counted, often outweigh it.", "The gradient at Ir1 and Ir2 is less sure than the known error says.", "At Fe, Ru1 and Ru2, a coarser mesh of k-points may change the gradient by up to a quarter, or by 0.04 × 10²¹ V/m² where it is small."]}, "run_times": {"this_property": ["r²SCAN single point with electric field gradients (16 atoms, 1,000 k-points, spin-polarised): 6.2 min on 16 vCPUs (Intel Xeon).", "r²SCAN single point with electric field gradients on a coarser k-mesh as a check (16 atoms, 480 k-points, spin-polarised): 3.6 min on 16 vCPUs (Intel Xeon).", "r²SCAN single point (16 atoms, 480 k-points, spin-polarised): 2.8 min on 16 vCPUs (Intel Xeon).", "Together these used 3.3 vCPU-hours."]}}